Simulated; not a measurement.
{"material": "amorphous SiO₂/largely crystalline HfO₂ with an oxide layer of 75% Po and 25% Lu", "family": "dipole layers between amorphous silica and largely crystalline hafnia", "design": {"dopant": "Lu", "codopant": "Po", "share": 75}, "added_cations_1e14_per_cm2": {"Lu": 1.81, "Po": 5.44}, "method": "Learned potentials made this structure. NEP89 quenched the two films, and PET-MAD relaxed them, and then, with every mass set to 25 u, melted the middle of the stack at 5000 K, held it at 3200 K for 4.5 ps, cooled it to 1400 K in 9 ps and then to 100 K, and relaxed it. r²SCAN at 500 eV (PAW, Γ point, dipole correction) then relaxed it for up to 12 steps, towards 0.12 eV/Å. Atoms tagged 0 stayed where the potentials put them, and those tagged 2 moved as one body. The undoped stacks' and crystalline oxides' values were calculated beforehand in the DFT code, with the same PAW files. A threshold shift is the vacuum step of a blank, which is the same stack with a layer of HfO₂, less this stack's.", "check_against_measurements": "This method missed its check: for six elements, differences between mean shifts were 0.32 V off, where 0.25 was allowed and predicting no change gives 0.44. That supports a large change's direction, and not its size. The other quantities are unchecked. No measured shift was compared for Lu. No measured shift was compared for Po.", "limits": "There is no silicon channel, gate metal or fixed charge, and the layer was put at the interface by hand. The potentials have no explicit long-range electrostatics. PET-MAD's energies favour large dipoles more than r²SCAN's do, so it probably exaggerates differences between layers. The slab's free faces can set its gap. The melt's height is fixed by an assumed volume for each oxide, which the added thickness mostly repeats.", "note": "This is one small glass. Its step scatters from glass to glass by 0.6 to 1.2 V, depending on the layer, so only the mean of many is a prediction. A state's shares are as the DFT code divides it among the atoms, and another division would give other shares.", "zero_of_the_shifts": "The blank only adds HfO₂ to HfO₂, which should shift nothing, yet its vacuum step lies 0.26 ± 0.05 V from that of the stack with no layer, for an unknown cause. So the zero of these shifts is unsure by about that much, and those from the blank were mostly more negative than the measured ones.", "threshold_shift_of_all_cells_V": {"mean": -0.796, "standard_error": 0.071, "cells": 125, "mean_from_the_stack_with_no_layer": -0.527}, "r2SCAN": {"vacuum_step_hafnia_less_silica_eV": -1.684, "slab_gap_eV": 2.359, "highest_filled_state_shares": {"O": 0.94, "Si": 0.06, "Hf": 0.0, "Lu": 0.0, "Po": 0.0}, "lowest_empty_state_shares": {"O": 0.45, "Si": 0.01, "Hf": 0.03, "Lu": 0.0, "Po": 0.51}, "threshold_shift_V": 0.076, "largest_force_left_eV_per_angstrom": 0.49, "dopants": {"Lu": {"effective_coordination_number": 4.6, "oxygen_bond_angstrom": 2.191, "share_of_its_oxygens_on_Si": 0.44, "share_of_its_oxygens_on_Hf": 0.22}, "Po": {"effective_coordination_number": 3.57, "oxygen_bond_angstrom": 2.062, "share_of_its_oxygens_on_Si": 0.19, "share_of_its_oxygens_on_Hf": 0.57}}, "Si_O_Si_bridges": 43, "oxygens_on_one_Si": 9, "O_O_bonds": 0}, "structure_from_the_learned_potentials": {"cell_angstrom": [10.5, 10.5, 29.0], "elements": "O O O Si O Si O Si O O O Si Si O Si O Si O O Si O O O Si Si O O O Si Si O Si O Si O Si O Si O Si O O Si O Si O O O O Si O O O O O O O O O O Si O Si O Si O O O O O Si O Hf Hf O Hf O O O O O O Hf O Hf Hf O Hf O Hf O O O O O Hf Hf Hf O O Hf O Hf O O O O Hf Hf O O O Hf O O O Hf O O Hf O O O Hf O O O O O O Hf O Hf O O O Hf O O Hf O O Hf O Lu O O O O O O Po O Po O Po Po O O O Po O Lu O O Po O", "tags": "11101001101000111110100100000011100101010110010010110101001111001000111022211212212212111122111211121212112121212212112221222121211121221212122111111111111111111111111", "positions_angstrom": [[2.888, 5.612, 9.759], [6.156, 2.113, 11.602], [4.624, 0.766, 9.727], [3.048, 6.274, 8.276], [5.542, 5.677, 9.612], [3.704, 4.766, 5.81], [3.866, 1.414, 7.321], [6.807, 3.021, 12.785], [1.21, 7.312, 11.507], [5.513, 8.206, 5.196], [8.084, 6.822, 11.012], [8.765, 9.824, 6.128], [5.03, 0.634, 8.137], [2.208, 0.648, 5.372], [2.046, 8.72, 11.404], [7.859, 9.544, 11.069], [5.597, 7.084, 8.791], [10.019, 7.551, 13.489], [8.496, 1.393, 9.676], [8.962, 6.721, 6.32], [4.385, 5.756, 11.931], [8.94, 5.704, 7.599], [10.147, 10.12, 5.284], [4.581, 7.274, 12.477], [7.987, 1.631, 8.115], [7.657, 6.452, 5.349], [0.04, 3.918, 8.756], [5.44, 9.821, 7.246], [5.764, 9.775, 5.639], [8.961, 4.293, 8.396], [6.33, 7.922, 16.507], [7.155, 8.131, 11.007], [1.39, 2.823, 6.71], [3.611, 1.467, 5.72], [2.461, 5.691, 5.207], [4.269, 5.051, 10.444], [8.666, 0.412, 7.318], [9.025, 0.13, 10.623], [1.766, 6.825, 7.454], [0.948, 10.204, 8.964], [6.324, 6.992, 7.393], [8.29, 4.478, 9.843], [4.644, 1.926, 10.926], [6.371, 1.542, 8.188], [6.106, 6.777, 5.788], [1.387, 5.574, 13.573], [8.414, 3.063, 7.466], [5.112, 5.533, 5.384], [1.542, 9.742, 12.534], [1.471, 6.856, 5.845], [6.255, 8.219, 9.69], [2.015, 9.403, 9.91], [4.819, 0.511, 5.044], [1.742, 2.627, 18.383], [8.879, 8.308, 6.724], [4.323, 3.458, 10.382], [3.632, 4.993, 7.431], [3.628, 3.132, 5.398], [3.603, 8.309, 11.763], [1.054, 1.372, 9.056], [0.351, 6.488, 12.636], [6.15, 7.82, 12.299], [1.202, 9.896, 5.79], [1.726, 8.403, 5.311], [8.435, 5.256, 11.257], [1.096, 9.805, 7.395], [4.09, 7.516, 8.474], [7.354, 10.024, 5.312], [7.405, 4.476, 12.256], [3.521, 1.568, 11.98], [0.888, 2.687, 8.135], [10.402, 6.494, 5.578], [4.134, 9.402, 23.522], [9.391, 9.397, 23.534], [5.28, 0.648, 23.956], [3.132, 9.364, 19.757], [4.256, 4.157, 20.023], [0.354, 2.396, 22.138], [2.697, 0.738, 17.149], [5.606, 5.9, 22.137], [5.277, 4.151, 23.952], [5.628, 4.215, 16.455], [4.13, 5.898, 23.522], [8.136, 2.397, 21.951], [5.756, 0.71, 18.627], [1.472, 0.648, 22.42], [1.781, 9.015, 18.164], [0.368, 7.582, 18.656], [9.415, 8.993, 17.872], [8.343, 5.876, 19.845], [0.357, 9.398, 22.139], [8.132, 5.9, 21.951], [7.0, 2.456, 18.433], [9.704, 5.944, 18.262], [7.001, 4.189, 20.307], [1.466, 7.647, 22.416], [5.733, 4.211, 18.562], [3.193, 2.426, 19.798], [6.977, 7.633, 20.286], [2.84, 0.653, 23.895], [7.784, 9.651, 16.536], [0.034, 7.643, 23.95], [3.089, 5.912, 19.793], [5.276, 7.649, 23.953], [4.242, 7.663, 20.107], [1.728, 0.608, 20.066], [8.095, 0.649, 23.913], [5.696, 7.584, 18.64], [4.131, 2.398, 23.524], [7.017, 0.651, 20.303], [2.879, 5.895, 21.933], [9.535, 7.676, 20.167], [1.468, 4.146, 22.417], [2.885, 9.409, 21.934], [1.725, 5.953, 18.233], [5.612, 9.401, 22.143], [8.419, 2.397, 19.794], [6.997, 9.414, 18.455], [2.837, 4.15, 23.89], [9.388, 2.394, 23.534], [0.352, 5.896, 22.134], [1.7, 7.627, 20.281], [8.091, 7.649, 23.908], [6.722, 4.149, 22.433], [0.033, 4.145, 23.952], [1.248, 9.89, 15.133], [2.884, 2.396, 21.934], [0.398, 1.934, 14.122], [2.837, 7.65, 23.885], [4.547, 2.412, 18.187], [8.43, 9.383, 19.864], [6.986, 5.9, 18.372], [9.386, 5.895, 23.533], [4.244, 0.651, 20.048], [8.09, 4.148, 23.907], [8.14, 9.406, 21.952], [0.418, 4.261, 18.543], [0.038, 0.646, 23.954], [1.71, 4.25, 20.256], [6.726, 0.65, 22.437], [0.515, 4.228, 16.247], [5.611, 2.399, 22.144], [6.721, 7.65, 22.434], [5.642, 3.378, 13.86], [10.084, 9.677, 13.711], [9.92, 5.332, 11.909], [4.485, 5.962, 18.269], [9.52, 0.602, 19.775], [8.005, 2.248, 13.568], [2.99, 3.22, 14.9], [6.403, 0.553, 16.606], [0.698, 0.814, 18.185], [4.63, 7.28, 14.132], [6.684, 7.105, 14.704], [9.112, 0.392, 15.542], [2.13, 5.008, 15.4], [9.329, 2.409, 15.172], [10.013, 9.814, 9.59], [3.859, 0.343, 14.711], [9.52, 4.132, 20.034], [3.01, 9.574, 16.096], [9.687, 0.438, 12.026], [2.275, 1.033, 13.499], [4.531, 9.358, 18.223], [9.729, 2.551, 18.03], [4.928, 2.519, 15.616], [7.794, 8.812, 14.62]]}, "structure_after_r2SCAN": {"cell_angstrom": [10.5, 10.5, 29.0], "elements": "O O O Si O Si O Si O O O Si Si O Si O Si O O Si O O O Si Si O O O Si Si O Si O Si O Si O Si O Si O O Si O Si O O O O Si O O O O O O O O O O Si O Si O Si O O O O O Si O Hf Hf O Hf O O O O O O Hf O Hf Hf O Hf O Hf O O O O O Hf Hf Hf O O Hf O Hf O O O O Hf Hf O O O Hf O O O Hf O O Hf O O O Hf O O O O O O Hf O Hf O O O Hf O O Hf O O Hf O Lu O O O O O O Po O Po O Po Po O O O Po O Lu O O Po O", "tags": "11101001101000111110100100000011100101010110010010110101001111001000111022211212212212111122111211121212112121212212112221222121211121221212122111111111111111111111111", "positions_angstrom": [[2.876, 5.654, 9.762], [5.862, 2.08, 11.557], [4.544, 0.738, 9.688], [3.048, 6.274, 8.276], [5.562, 5.803, 9.656], [3.704, 4.766, 5.81], [3.866, 1.414, 7.321], [6.543, 3.126, 12.588], [0.925, 7.337, 11.232], [5.513, 8.206, 5.196], [8.023, 6.874, 10.9], [8.765, 9.824, 6.128], [5.03, 0.634, 8.137], [2.208, 0.648, 5.372], [1.907, 8.643, 11.325], [7.988, 9.556, 11.251], [5.615, 7.183, 8.788], [9.747, 7.559, 13.302], [8.466, 1.4, 9.687], [8.962, 6.721, 6.32], [4.369, 5.707, 11.92], [8.94, 5.704, 7.599], [10.147, 10.12, 5.284], [4.538, 7.249, 12.404], [7.987, 1.631, 8.115], [7.657, 6.452, 5.349], [0.04, 3.918, 8.756], [5.44, 9.821, 7.246], [5.764, 9.775, 5.639], [8.961, 4.293, 8.396], [5.628, 8.542, 16.246], [7.126, 8.205, 10.992], [1.38, 2.824, 6.702], [3.611, 1.467, 5.72], [2.461, 5.691, 5.207], [4.276, 5.096, 10.403], [8.666, 0.412, 7.318], [9.066, 0.185, 10.612], [1.766, 6.825, 7.454], [0.941, 10.218, 8.943], [6.324, 6.992, 7.393], [8.215, 4.46, 9.79], [4.415, 1.981, 10.774], [6.371, 1.542, 8.188], [6.106, 6.777, 5.788], [1.321, 5.885, 13.356], [8.414, 3.063, 7.466], [5.112, 5.533, 5.384], [1.354, 9.575, 12.506], [1.471, 6.856, 5.845], [6.33, 8.376, 9.604], [2.004, 9.435, 9.889], [4.819, 0.511, 5.044], [1.236, 3.232, 18.009], [8.879, 8.308, 6.724], [4.332, 3.517, 10.175], [3.632, 4.993, 7.431], [3.628, 3.132, 5.398], [3.43, 8.172, 11.716], [1.032, 1.384, 9.054], [0.14, 6.553, 12.434], [6.037, 7.887, 12.173], [1.202, 9.896, 5.79], [1.726, 8.403, 5.311], [8.274, 5.295, 11.166], [1.096, 9.805, 7.395], [4.09, 7.516, 8.474], [7.354, 10.024, 5.312], [7.128, 4.584, 12.07], [3.092, 1.765, 11.62], [0.886, 2.699, 8.124], [10.402, 6.494, 5.578], [3.594, 10.032, 23.139], [8.851, 10.027, 23.151], [4.741, 1.279, 23.573], [2.584, 9.995, 19.412], [3.728, 4.778, 19.633], [-0.185, 3.027, 21.754], [2.178, 1.301, 16.795], [5.066, 6.531, 21.754], [4.737, 4.782, 23.568], [5.215, 4.802, 16.085], [3.59, 6.528, 23.138], [7.597, 3.027, 21.568], [5.233, 1.308, 18.277], [0.932, 1.279, 22.036], [1.205, 9.684, 17.857], [-0.159, 8.192, 18.302], [8.881, 9.579, 17.535], [7.817, 6.497, 19.452], [-0.182, 10.029, 21.756], [7.592, 6.531, 21.567], [6.488, 3.05, 18.039], [9.177, 6.563, 17.878], [6.463, 4.845, 19.889], [0.927, 8.278, 22.032], [5.222, 4.83, 18.177], [2.661, 3.059, 19.426], [6.454, 8.231, 19.909], [2.301, 1.284, 23.512], [7.275, 10.174, 16.213], [-0.506, 8.273, 23.566], [2.556, 6.525, 19.432], [4.736, 8.279, 23.569], [3.688, 8.28, 19.771], [1.196, 1.237, 19.717], [7.555, 1.279, 23.529], [5.136, 8.224, 18.332], [3.591, 3.028, 23.141], [6.499, 1.279, 19.925], [2.34, 6.526, 21.549], [9.012, 8.285, 19.815], [0.928, 4.777, 22.034], [2.346, 10.04, 21.551], [1.22, 6.59, 17.85], [5.072, 10.032, 21.759], [7.912, 3.0, 19.399], [6.481, 10.038, 18.119], [2.297, 4.78, 23.507], [8.849, 3.025, 23.151], [-0.188, 6.526, 21.751], [1.165, 8.236, 19.913], [7.552, 8.28, 23.524], [6.182, 4.78, 22.05], [-0.506, 4.776, 23.568], [0.613, 10.197, 14.962], [2.344, 3.027, 21.55], [0.184, 2.505, 14.003], [2.298, 8.281, 23.501], [4.032, 3.036, 17.809], [7.922, 10.005, 19.513], [6.494, 6.549, 17.896], [8.846, 6.525, 23.15], [3.714, 1.286, 19.678], [7.551, 4.778, 23.524], [7.601, 10.037, 21.568], [-0.115, 4.856, 18.145], [-0.502, 1.276, 23.571], [1.176, 4.88, 19.868], [6.186, 1.28, 22.053], [0.104, 4.882, 15.959], [5.071, 3.029, 21.76], [6.181, 8.28, 22.051], [5.451, 3.558, 13.689], [9.629, 9.618, 13.582], [9.739, 5.293, 11.869], [3.962, 6.586, 17.897], [9.01, 1.202, 19.392], [7.823, 2.362, 13.22], [2.648, 3.952, 14.808], [5.843, 1.076, 16.224], [0.214, 1.389, 17.813], [4.52, 7.269, 14.055], [6.339, 7.163, 15.045], [8.658, 0.853, 15.306], [1.793, 5.654, 15.299], [8.982, 2.804, 14.84], [10.002, 9.83, 9.584], [3.138, 0.928, 14.304], [8.977, 4.753, 19.643], [2.483, 10.158, 15.707], [9.835, 0.631, 11.95], [1.542, 1.214, 12.853], [4.0, 9.975, 17.908], [9.226, 3.144, 17.657], [4.412, 3.0, 15.365], [7.577, 8.829, 14.631]]}, "run_times": ["melt and quench of 2 cells with the learned potential PET-MAD, 64 runs (167 atoms): 2,198 to 5,566 s each on 4 vCPUs (AMD EPYC, Intel Xeon).", "r²SCAN relaxation, 126 runs (167 atoms): 464 to 2,508 s each on 16 vCPUs (AMD EPYC, Intel Xeon).", "HSE06 single point, 4 runs (167 atoms): 649 to 1,400 s each on 16 vCPUs (AMD EPYC, Intel Xeon)."]}